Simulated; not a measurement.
{"formula": "MgZnO2", "space_group": "R-3m", "property": "electric field gradients and quadrupole couplings", "method": {"name": "r²SCAN", "program": "dft", "known_error": "In our tests on 74 crystals, 83 quadrupole couplings of various elements lay typically 10% from the measured ones, and within 25% four times in five, though small ones can be far off."}, "notes": ["The gradients are for atoms at rest. Vzz is the tensor's principal value of largest size. A coupling is the size of eQVzz/h, for the isotope's tabulated quadrupole moment Q (Stone, IAEA, INDC(NDS)-0833, 2021).", "The remaining notes are on the crystal's structure and ground state.", "The gap in r²SCAN is typically 20 to 30% too narrow, by our tests."], "values": {"sites": {"Mg": {"Vzz_1e21_V_per_m2": 0.198, "asymmetry": 0.0, "isotope": "25Mg", "quadrupole_coupling_size_MHz": 0.952, "highest_NQR_line_MHz": 0.286}, "Zn": {"Vzz_1e21_V_per_m2": -0.36, "asymmetry": 0.0, "Vzz_axis": "along c", "isotope": "67Zn", "quadrupole_coupling_size_MHz": 1.08, "highest_NQR_line_MHz": 0.323}, "O": {"Vzz_1e21_V_per_m2": -0.041, "asymmetry": 0.0, "isotope": "17O", "quadrupole_coupling_size_MHz": 0.025, "highest_NQR_line_MHz": 0.008}}}, "structure": {"cell": {"a": 3.001, "c": 14.626}, "sites": [["Mg", "3a", 0, 0, 0], ["Zn", "3b", 0, 0, 0.5], ["O", "6c", 0, 0, 0.2523]], "relaxed_in": "r²SCAN", "starting_structure": "a calculated one from the Alexandria database"}, "ground_state": {"method": "r²SCAN", "program": "dft", "energy_above_hull_meV_per_atom": 50, "magnetic_order": "none"}, "run_times": {"this_property": ["r²SCAN single point with electric field gradients (4 atoms, 1,323 k-points): 4 s on 4 vCPUs (AMD EPYC)."]}}